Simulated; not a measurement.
{"formula": "BiVO4", "space_group": "Cmcm", "property": "band gap", "method": {"name": "HSE06, without phonons or spin–orbit coupling, but for the values that name the coupling", "program": "dft", "known_error": "In our tests on 25 oxides of early transition metals to which it gave 2 to 4 eV, HSE06 missed the measured gap, mostly an edge of absorption, by 0.4 eV on average, and was usually too wide."}, "notes": ["The change that spin–orbit coupling makes to the gap is from HSE06 made self-consistent with it.", "Coordinates of k are in the reciprocal axes of the conventional cell."], "values": {"band_gap_eV": 3.22, "gap_type": "indirect", "valence_top_at": "Γ", "conduction_bottom_at": "zone-boundary point k = (0, 1, 0)", "least_direct_gap_eV": 3.39, "least_direct_gap_at": "Γ", "band_gap_with_spin_orbit_eV": 2.89, "least_direct_gap_with_spin_orbit_eV": 2.93}, "structure": {"cell": {"a": 5.887, "b": 8.804, "c": 7.422}, "sites": [["Bi", "4a", 0, 0, 0], ["V", "4c", 0, 0.3647, 0.25], ["O", "8f", 0, 0.2579, 0.0636], ["O", "8g", 0.2492, 0.4749, 0.25]], "relaxed_in": "r²SCAN", "starting_structure": "a calculated one from the Alexandria database"}, "ground_state": {"method": "r²SCAN", "program": "dft", "energy_above_hull_meV_per_atom": 55, "band_gap_eV": 2.36, "band_gap_with_spin_orbit_eV": 2.15, "magnetic_order": "none"}, "notes_on_the_results": {"notes": ["The remaining notes are on the crystal's structure and ground state.", "The crystal lies 55 meV per atom above another structure of this formula, one from the Materials Project in space group I4_1/a."]}, "run_times": {"this_property": ["HSE06 single point with band energies (12 atoms, 63 k-points, bands at 4 k-points): 24 s on 16 vCPUs (AMD EPYC).", "HSE06 single point (12 atoms, 24 k-points): 9 s on 16 vCPUs (AMD EPYC).", "HSE06+SOC single point (12 atoms, 24 k-points): 44 s on 16 vCPUs (AMD EPYC).", "Together these used 21 vCPU-minutes."]}}